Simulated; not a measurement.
{"formula": "C5H11NO", "space_group": "Fdd2", "property": "Bader charges", "method": {"name": "r²SCAN+rVV10, with Bader's analysis of the density", "program": "our DFT code", "known_error": "In our tests on over 100 crystals, our DFT code's and VASP's mean charges of an element differed by 0.01 e in the median, and by about 0.3 e at most, in perchlorates, where our DFT code's match a calculation with all the electrons."}, "notes": ["Sites are numbered by element in the order of the structure's list, and are given only where an element's atoms differ by 0.05 e or more.", "A Bader charge is not an oxidation state: in a salt it's usually smaller, and in an alloy it also counts how the atoms share the space.", "Our own script averages the atoms' charges, and gives any maximum of the density on a bond between two like atoms of a non-metal or metalloid to those atoms.", "The remaining notes are on the crystal's structure and ground state.", "In a crystal of molecules, the gap in r²SCAN+rVV10 was typically 35 to 45% narrower than by G₀W₀ in our tests."], "structure": {"cell": {"a": 18.451, "b": 20.541, "c": 5.866}, "sites": [["C", "16b", 0.0452, 0.1005, 0], ["C", "16b", 0.0747, 0.068, 0.2131], ["C", "16b", 0.0989, 0.3063, 0.0357], ["C", "16b", 0.1072, 0.1171, 0.839], ["C", "16b", 0.1211, 0.0092, 0.1533], ["H", "16b", 0.0095, 0.0655, 0.9107], ["H", "16b", 0.0192, 0.3241, 0.4288], ["H", "16b", 0.0299, 0.0538, 0.3251], ["H", "16b", 0.0427, 0.2365, 0.2038], ["H", "16b", 0.0539, 0.3177, 0.9217], ["H", "16b", 0.0869, 0.4706, 0.5785], ["H", "16b", 0.0858, 0.1381, 0.6815], ["H", "16b", 0.1079, 0.1036, 0.3051], ["H", "16b", 0.108, 0.4038, 0.1703], ["H", "16b", 0.1043, 0.2391, 0.5575], ["H", "16b", 0.1159, 0.0212, 0.696], ["O", "16b", 0.0046, 0.1557, 0.0664], ["N", "16b", 0.0705, 0.2778, 0.2467]], "relaxed_in": "r²SCAN+rVV10", "starting_structure": "a measured one from the Crystallography Open Database"}, "values": {"mean_charges_e": {"C": 0.25, "H": 0.1, "O": -1.21, "N": -1.12}, "charges_of_unlike_sites_e": {"C1": 0.56, "C2": 0.01, "C3": 0.34, "C4": 0.01, "C5": 0.34, "H1": -0.03, "H2": 0.61, "H3": 0.0, "H4": 0.43, "H5": 0.05, "H6": 0.0, "H7": 0.0, "H8": 0.02, "H9": 0.0, "H10": 0.02, "H11": -0.02}, "mean_basin_volumes_Å3": {"C": 7.6, "H": 6.3, "O": 15.8, "N": 12.5}}, "ground_state": {"method": "r²SCAN+rVV10", "program": "our DFT code", "energy_above_hull_meV_per_atom": 107, "magnetic_order": "none"}, "notes_on_the_results": {"notes": ["The basins leave out 3% of the cell, where the density is under 0.001 electrons per bohr³.", "The remaining notes are on the crystal's structure and ground state.", "Its volume ends 6% smaller than in the measured structure from which it began. The calculation leaves out thermal and zero-point expansion.", "Another structure of this formula, a measured one (COD 4318476) in space group P2_1/c, made of separate C₅H₁₁ON molecules whose atoms are bonded differently, lies 57 meV per atom below the crystal."]}, "run_times": {"this_property": ["Our DFT code, r²SCAN+rVV10 single point with Bader charges (72 atoms, 81 k-points): 51 s on 16 vCPUs (Intel Xeon)."]}}